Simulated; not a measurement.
{"formula": "MnN2Se2", "space_group": "C2/m", "property": "relaxed structure and formation energy", "method": {"name": "r²SCAN+rVV10", "program": "dft", "known_error": "On layered crystals in our tests, it missed measured formation enthalpies by 0.08 eV per atom and volumes by 1.9% on average. Its competing phases and elements may have used any of our builds. Put on one zero, their energies agreed within 0.13 meV per atom in nine of ten, but about one magnetic run in fifty ended in another state."}, "notes": ["A learned potential took the relaxation's first steps, and DFT finished it. No distortion of lower symmetry was looked for, except any that an order of spins or orbitals brings, so the crystal may be unstable against one.", "The hull is built from a list of measured and predicted phases of these elements, in the same method. Most of those were relaxed by a learned potential and then loosely by DFT, which in a few left the potential's cell as it was.", "In our tests the cohesive energies of 22 transition metals missed by 0.4 eV per atom on average, and a compound carries its elements' errors in proportion.", "Our list of phases has no other structure of this formula, so none was compared.", "r²SCAN+rVV10 can give a metal moments that are too large, or that the real one lacks, and can choose the wrong order."], "caution": "Some of these results are doubtful; see the notes after them.", "values": {"formation_energy_eV_per_atom": -0.409, "energy_above_hull_meV_per_atom": 20, "cohesive_energy_eV_per_atom": 4.1, "band_gap_eV": 0.0, "states_at_fermi_level_per_eV_per_atom": 0.07, "unenhanced_sommerfeld_coefficient_mJ_per_K2_per_mol_of_atoms": 0.16, "density_g_per_cm3": 3.8, "volume_Å3_per_atom": 21.05, "magnetic_order": "ferromagnetic", "kind_of_order_is_decided_in_this_method": false, "net_moment_μB_per_formula_unit": 3.0, "dimensions_of_bonding": 2, "is_polar": false, "nearest_neighbours_Å": {"N–N": 1.09, "Mn–Se": 2.48}, "neighbours": {"Mn": "6 Se at 2.48 Å [MnSe₆ octahedron]", "N": "1 N at 1.09 Å", "Se": "3 Mn at 2.48 Å"}, "shortest_distances_of_other_pairs_Å": {"Mn–Mn": 3.54}, "lowest_mixture_of_other_formulas": [{"formula": "MnSe2", "space_group": "P-3m1", "share_of_atoms": 0.6, "formation_energy_eV_per_atom": -0.685, "structure_is_by_analogy": true}, {"formula": "N2", "space_group": "P4_2/mnm", "share_of_atoms": 0.4, "formation_energy_eV_per_atom": -0.047, "structure_is_from": "the Materials Project"}], "energy_above_that_mixture_meV_per_atom": 20}, "structure": {"cell": {"a": 6.145, "b": 3.536, "c": 9.747, "beta": 83.57}, "sites": [["Mn", "2a", 0, 0, 0], ["N", "4i", 0.0469, 0, 0.5445], ["Se", "4i", 0.3585, 0, 0.8559]], "relaxed_in": "r²SCAN+rVV10", "before_relaxation": {"source": "a calculated one from the Alexandria database", "space_group": "C2/m", "cell": {"a": 6.073, "b": 3.503, "c": 11.571, "beta": 90.1}, "sites": [["Mn", "2a", 0, 0, 0], ["N", "4i", 0.0112, 0, 0.5478], ["Se", "4i", 0.3328, 0, 0.8765]]}}, "notes_on_the_results": {"notes": ["The states at the Fermi level are averaged over about 0.1 eV. Its bands overlap so little that this average may be what gives it most of them, so they and the Sommerfeld coefficient are only rough.", "Another state ties with parallel spins, which are shown by convention.", "The crystal's relaxation moved far from the starting structure.", "Through its 6 Se, Mn shares edges with 6 Mn. That count leaves out N.", "The strongest bonds, judged by their lengths, form layers and separate N₂ groups, and the shortest contact between those is N–N at 3.10 Å. That joins two of one kind of part, and not parts of different kinds.", "The formation energy is relative to antiferromagnetic δ-Mn (lower in r²SCAN+rVV10 than its usual form), N₂ molecules and trigonal Se.", "The MnSe₂ in the mixture lies 50 meV per atom below a measured form, which is in space group Pa-3 (COD 1010097).", "The magnetic order is undecided, since the lowest states are too close to rank with confidence.", "Any gap is under 0.05 eV, as the valence and conduction bands touch or nearly do.", "Its bands, in r²SCAN+rVV10, touch or overlap only slightly, and that functional can close a real gap."]}, "run_times": {"relaxation_and_ground_state": ["The learned potential PET-OMat, first guess at the structure, which DFT may not use (5 atoms): 9 s on 4 vCPUs (Intel Xeon).", "r²SCAN+rVV10 single point, 9 runs (5 atoms, spin-polarised): from 9 s (80 k-points) to 16 s (360 k-points, light settings) on 4 vCPUs (AMD EPYC), summing to 1.9 min.", "r²SCAN+rVV10 single point, 18 runs (spin-polarised, light settings): from 6 s (10 atoms, 150 k-points) to 22 s (20 atoms, 108 k-points) on 16 vCPUs, summing to 2.7 min.", "r²SCAN+rVV10 relaxation, 9 runs (spin-polarised): from 10 s (10 atoms, 192 k-points, 2 steps) to 34 s (10 atoms, 192 k-points, 11 steps) on 16 vCPUs (AMD EPYC), summing to 3.0 min.", "r²SCAN+rVV10 single point with band energies, 3 runs (5 atoms, 784 k-points, spin-polarised): from 11 s (bands at 35 k-points) to 20 s (bands at 528 k-points) on 16 vCPUs (AMD EPYC), summing to 42 s.", "Together these used 1.8 vCPU-hours."]}}